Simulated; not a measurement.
{"formula": "Pt7Sb", "space_group": "Fm-3m", "property": "orbital make-up of the electronic states", "method": {"name": "r²SCAN, with Löwdin's projections of the states", "program": "our DFT code", "known_error": "In our tests on 61 crystals, our DFT code and VASP agreed within 0.05 eV on a centre and 1 point on a share nine times in ten, but another choice of orbitals often changes a share by 10 to 60% of itself, and typically moves a centre by 0.1 eV, or by 0.3 for an early metal's d and 0.7 for a metal's p."}, "notes": ["Our DFT code projects the states on free atoms' orbitals, made orthogonal by Löwdin's method, and our own script averages over energy, so counts and shares are approximate.", "A shell's centre is the mean energy of the middle 80% of its filled states, over all its element's atoms, and its marks are the means around their 10% and 90% points. Its count includes its share of the bonds, so a formally empty shell has one too.", "Energies are from the Fermi level, and states are counted down to −12 eV, or −17 for Sb 5s and Sb 5p. A shell may have gaps between its marks, so its centre is a mean and needn't be a level. Weight in a distant band can pull a mark far out, and the centre too.", "Densities of states are of both spins, and are converged to about 5%, except beside narrow peaks and in dips. Those at the Fermi level are averaged over about 0.1 eV, so beside a steep edge they take in its tail.", "The rest of the states lies in shells that aren't named, such as most elements' outer s, or in no orbital, as between the atoms. Most metals' empty p shells aren't projected on, so their neighbours' counts and shares take in part of that weight.", "These states are calculated without spin–orbit coupling, which would split Pt 5d and Sb 5p."], "values": {"filled_shells": {"Pt 5d": {"electrons_per_atom": 9.0, "centre_eV": -3.38, "lower_mark_eV": -6.0, "upper_mark_eV": -0.8}, "Sb 5s": {"electrons_per_atom": 1.7, "centre_eV": -10.33, "lower_mark_eV": -12.4, "upper_mark_eV": -1.5}, "Sb 5p": {"electrons_per_atom": 2.9, "centre_eV": -6.25, "lower_mark_eV": -8.2, "upper_mark_eV": -3.4}}, "states_at_the_fermi_level_per_eV_per_atom": 1.17, "mean_states_per_eV_per_atom_in_ranges_from_the_fermi_level": {"−1.5 to 0 eV": 1.03, "−0.3 to 0 eV": 1.21, "0 to 0.3 eV": 0.81, "0 to 1.5 eV": 0.51}, "shares_at_the_fermi_level_percent": {"Pt 5d": 94, "Sb 5p": 2, "Sb 5s": 1, "the rest": 3}, "states_at_the_fermi_level_per_eV_per_atom_of_its_element": {"Pt 5d": 1.25, "Sb 5s": 0.047, "Sb 5p": 0.22}}, "structure": {"cell": {"a": 7.985}, "sites": [["Pt", "4a", 0, 0, 0], ["Pt", "24d", 0, 0.25, 0.25], ["Sb", "4b", 0.5, 0.5, 0.5]], "relaxed_in": "r²SCAN", "starting_structure": "a calculated one from the Materials Project"}, "ground_state": {"method": "r²SCAN", "program": "our DFT code", "energy_above_hull_meV_per_atom": 34, "magnetic_order": "none"}, "notes_on_the_results": {"notes": ["Within 1.5 eV of the Fermi level the density of states, per eV and atom and averaged over about 0.1 eV, is highest (1.32) at the lower end of that range. Within 1.5 eV of the Fermi level it is lowest (0.32) at the upper end of that range."]}, "run_times": {"this_property": ["Our DFT code, r²SCAN single point with density of states (8 atoms, 8×8×8 k-mesh, 14×14×14 k-mesh for the density of states): 14 s on 4 vCPUs (AMD EPYC)."]}}